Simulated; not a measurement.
{"formula": "LuRu", "space_group": "Pm-3m", "property": "orbital make-up of the electronic states", "method": {"name": "r²SCAN, with Löwdin's projections of the states", "program": "our DFT code", "known_error": "In our tests on 61 crystals, our DFT code and VASP agreed within 0.05 eV on a centre and 1 point on a share nine times in ten, but another choice of orbitals often changes a share by 10 to 60% of itself, and typically moves a centre by 0.1 eV, or by 0.3 for an early metal's d and 0.7 for a metal's p."}, "notes": ["Our DFT code projects the states on free atoms' orbitals, made orthogonal by Löwdin's method, and our own script averages over energy, so counts and shares are approximate.", "A shell's centre is the mean energy of the middle 80% of its filled states, over all its element's atoms, and its marks are the means around their 10% and 90% points. Its count includes its share of the bonds, so a formally empty shell has one too.", "Energies are from the Fermi level, and states are counted down to −12 eV, or −17 for Lu 5d. A shell may have gaps between its marks, so its centre is a mean and needn't be a level. Weight in a distant band can pull a mark far out, and the centre too.", "Densities of states are of both spins, and are converged to about 5%, except beside narrow peaks and in dips. Those at the Fermi level are averaged over about 0.1 eV, so beside a steep edge they take in its tail.", "The rest of the states lies in shells that aren't named, such as most elements' outer s, or in no orbital, as between the atoms. Most metals' empty p shells aren't projected on, so their neighbours' counts and shares take in part of that weight.", "The d shell of Lu is wide enough to take in part of the neighbours' states, so its weight in the filled states and at the Fermi level can be too high.", "r²SCAN puts Lu's filled 4f levels too high, so their centre is too shallow.", "These states are calculated without spin–orbit coupling, which would split Lu 4f."], "structure": {"cell": {"a": 3.312}, "sites": [["Lu", "1a", 0, 0, 0], ["Ru", "1b", 0.5, 0.5, 0.5]], "relaxed_in": "r²SCAN", "starting_structure": "a measured one from the Crystallography Open Database"}, "values": {"filled_shells": {"Lu 5d": {"electrons_per_atom": 2.1, "centre_eV": -1.93, "lower_mark_eV": -3.4, "upper_mark_eV": -0.5}, "Lu 4f": {"electrons_per_atom": 14.0, "centre_eV": -3.57, "lower_mark_eV": -3.7, "upper_mark_eV": -3.5}, "Ru 4d": {"electrons_per_atom": 7.5, "centre_eV": -1.47, "lower_mark_eV": -3.0, "upper_mark_eV": -0.4}}, "states_at_the_fermi_level_per_eV_per_atom": 0.79, "mean_states_per_eV_per_atom_in_ranges_from_the_fermi_level": {"−1.5 to 0 eV": 1.71, "−0.3 to 0 eV": 1.35, "0 to 0.3 eV": 0.59, "0 to 1.5 eV": 0.33}, "shares_at_the_fermi_level_percent": {"Ru 4d": 59, "Lu 5d": 26, "Lu 4f": 1, "the rest": 14}, "states_at_the_fermi_level_per_eV_per_atom_of_its_element": {"Lu 5d": 0.42, "Lu 4f": 0.018, "Ru 4d": 0.93}}, "ground_state": {"method": "r²SCAN", "program": "our DFT code", "energy_above_hull_meV_per_atom": 0, "magnetic_order": "none"}, "notes_on_the_results": {"notes": ["Within 1.5 eV of the Fermi level the density of states, per eV and atom and averaged over about 0.1 eV, is highest (2.38) at −0.65 eV. It stays above half of that from −1.88 to −0.08 eV. Within 1.5 eV of the Fermi level it is lowest (0.13) at +1.20 eV."]}, "run_times": {"this_property": ["Our DFT code, r²SCAN single point with density of states (2 atoms, 11×11×11 k-mesh, 20×20×20 k-mesh for the density of states): 6 s on 4 vCPUs (AMD EPYC)."]}}